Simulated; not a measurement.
{"fragment": "O", "formula": "O", "face": "NbSi₂(10-12)", "about": "Part of a network of reactions for the thermal atomic layer deposition of NbSi2 on itself. The slab was cut from the crystal at rev-vdW-DF2's lattice (a = 4.810, c = 6.607 Å), and is 7.6 Å thick, with its lowest 52% of atoms held and Si outermost. In rev-vdW-DF2 it had the lowest surface energy, by only 1 to 3%, of 24 endings of 6 low-index faces that aren't polar, each in its smallest cell, at chemical potentials midway between those of the film's equilibria with its two neighbouring solids. In rev-vdW-DF2's tests of this slab with Cl, CO and an adatom, a finer k-mesh than the energies' moved an energy of adsorption by up to 0.006 eV (0.5%), a wider cell (where the site was the same) by 0.01 eV (1.0%), and more held layers by 0.03 eV (2.5%), where the percentages are of those energies' mean size.", "method": "Plane-wave PAW DFT. rev-vdW-DF2 made the structures and vibrations, from starts that learned potentials proposed, and r²SCAN+rVV10, optB88-vdW and RPBE are single points on those structures. optB88-vdW is close kin to rev-vdW-DF2, so their agreement shows little, and RPBE has no dispersion, so it binds large fragments too weakly. A star marks what is adsorbed. Each fragment is alone in its cell on a clean face, where a film that grows is crowded and rough. Energies are electronic, with no zero-point energy unless they say so. The slab is Nb27Si60, with its lowest 45 atoms held, in a cell of 1.53 nm² by 22.5 Å, with a dipole correction. Its k-mesh is 2×2 shifted for structures and 3×3 shifted for energies, which are extrapolated from a Gaussian smearing of 0.2 eV. Each energy had a search for lower electronic states. rev-vdW-DF2's also tested for a magnet, and the other methods have spin only where it found one. Free molecules and solids were relaxed in rev-vdW-DF2 too, in cells and meshes of their own, and each method has one cutoff for them and the slab. Atoms count as bonded within 1.22 times the sum of their covalent radii plus 0.1 Å, and hollows of different stacking aren't told apart. Wavenumbers are with the slab held still, so by the reduced mass the stretch of a bond to one of its atoms is too low, by up to about half where that atom is much the lighter.", "search": "The learned potential PET-MAD relaxed 32 starts, which were made by docking it at random sites. Another learned potential relaxed 48 more starts. DFT relaxed 4 of the proposed structures.", "known_errors": ["Against 9 binding energies of H, O and small molecules on Ru, Rh and Ir, derived from measurements, the mean absolute error was 0.33 eV (29% of the mean size) in rev-vdW-DF2, 0.49 (43%) in r²SCAN+rVV10, 0.33 (29%) in optB88-vdW and 0.29 (25%) in RPBE. In rev-vdW-DF2, all of them were too strong. RPBE's error is mostly that of NH₃ and two alkanes, which it binds too weakly or not at all. In rev-vdW-DF2, 7 differences between them of over 0.2 eV (0.61 on average) were 25% off, and 100% had the right sign. So rev-vdW-DF2 missed our pass mark (0.2 eV and 25%, with differences under 50% off and 85% right in sign). Trends between faces are barely tested. No measured case had a halogen, a precursor or a large ligand, or was on Mo or a compound.", "A random 75 early fragments were searched again, about three times as hard and from another seed. In rev-vdW-DF2 that found a state over 0.1 eV lower (3% of a mean formation energy) in 6 of them, by at most 0.8 eV. The larger ones among them had had about 50 to 65 starts on PET-MAD, where later ones have 112."], "formation_energy_eV": {"reaction": "H2O(g) → O* + H2(g)", "rev-vdW-DF2": -1.45, "r²SCAN+rVV10": -1.47, "optB88-vdW": -1.62, "RPBE": -0.98, "range": "0.64 eV, 46% of their mean size (0.17 eV without RPBE)", "signs": "agree"}, "in_rev-vdW-DF2": {"bonded": "O to 2 Nb and 1 Si", "bonds_to_the_slab_Å": {"O1–Si(s)": [1.72], "O1–Nb(s)": [2.11, 2.22]}, "bader_charge_e": -1.41, "work_function_eV": {"clean": 4.98, "with_it": 4.93}, "d_band_centre_of_the_bonded_atoms_when_clean_eV": 0.6, "largest_move_of_a_slab_atom_Å": 0.78, "wavenumbers_cm-1": "302 354 543", "poses_and_their_eV_above_it_on_the_structures_mesh": [["O to 2 Nb and 1 Si", 0.0], ["O to 2 Nb and 1 Si", 0.12], ["O to 1 Nb and 2 Si", 0.18], ["O to 1 Nb and 1 Si", 0.27]], "structure_Å": "O1 0.00 0.00 -0.07; Nb(s) -1.13 1.20 -1.55; Nb(s) 1.82 0.07 -1.14; Si(s) -1.24 -1.19 -0.14"}, "notes_on_the_results": {"doubts": ["It moves an atom of the slab by 0.78 Å, so it doesn't simply lie on the face as that was cut."]}, "run_times": ["a search for a fragment's poses with the learned potential PET-MAD (88 atoms): 60 s on 16 vCPUs (AMD EPYC).", "relaxations with a learned potential, and not DFT (88 atoms): 3 s on one shared H100.", "rev-vdW-DF2 relaxation of a slab, 5 runs (87 to 88 atoms): 33 to 240 s each on 16 vCPUs (AMD EPYC, Intel Xeon).", "rev-vdW-DF2 single point on a slab, with a search for lower electronic states, 3 runs (87 to 88 atoms): 16 to 523 s each on 16 vCPUs (AMD EPYC, Intel Xeon).", "r²SCAN+rVV10 single point on a slab, with a search for lower electronic states, 2 runs (87 to 88 atoms): 126 to 132 s each on 16 vCPUs (AMD EPYC).", "optB88-vdW single point on a slab, with a search for lower electronic states, 2 runs (87 to 88 atoms): 36 to 46 s each on 16 vCPUs (AMD EPYC).", "RPBE single point on a slab, with a search for lower electronic states, 2 runs (87 to 88 atoms): 31 to 58 s each on 16 vCPUs (AMD EPYC).", "rev-vdW-DF2 force constants of an adsorbate by finite differences in the DFT code (88 atoms): 79 s on 16 vCPUs (AMD EPYC)."]}